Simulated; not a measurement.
{"material": "amorphous Si₀.₅Sr₀.₅O₁.₀₉N₀.₂₇ on GaN", "family": "amorphous insulators on GaN and silicon carbide", "design": {"channel": "GaN", "host": "Si", "guest": "Sr", "share": 0.5, "nitrogen": 0.2}, "what": "one periodic stack of amorphous Si₀.₅Sr₀.₅O₁.₀₉N₀.₂₇ and GaN(0001), with two interfaces", "formula": "Ga120Sr25H18N136O60Si25", "method": "Quenched from the melt with the learned potential PET-MAD, and partly relaxed in r²SCAN with the channel's inner planes held. The barriers use this stack's line-up, HSE06 edges for the channel, and dielectric-dependent PBE0 edges for the vibrating glass. The channel is two mirrored halves, whose backs are capped with hydrogen and face each other across a gap.", "check_against_measurements": {"summary": "Barriers for holes were compared with 18 photoemission values from three groups, mostly of simple oxides on GaN. A change of insulator within one group's values was 0.63 eV off, against 1.03 eV for predicting no change, but among the metal oxides alone it was hardly better than predicting no change. Barriers for electrons failed the same check (1.6 eV off, no better than no change), and oxynitrides, the interface's own dipole and the other properties are unchecked.", "properties": {"barrier for holes": {"bar": "missed, with an error in a change of 0.63 eV, where 0.5 was allowed and predicting no change gives 1.03", "least_change_taken_as_resolved": "0.65 eV"}}, "failed": {"barrier for electrons": "an error in a change of 1.63 eV, against a bar of 0.50 and 1.60 for predicting no change"}}, "caveats": ["By our own rule, a cell is partly crystallised if its cations' strongest Bragg peak is over half a perfect crystal's. Glassy ones have 0.15 to 0.4 of it, and some lie between.", "The hybrid's gaps of these glasses can miss those of real films by about 2 eV either way. Silica's is 9.9 eV against a measured 8.9 (Afanas'ev and Stesmans, 2000), and MgO's barriers on GaN are 2.3 eV for holes and 0.1 for electrons, against a measured 1.2 and 2.8 (Supardan and colleagues, 2019)."], "caution": "Some of these results are doubtful; see the notes after them.", "against_photoemission": "This very pair wasn't compared. In the check's SiO₂ on GaN, the barrier for holes is within 0.1 eV of the median of 2 series of measurements (whose values span 1.2 eV). Nitrogen moves the valence edge, and this design may miss by another amount.", "quench_ps": 13.8, "partly_crystallised": false, "strongest_bragg_peak_of_the_cations": 0.176, "barriers_ev": {"electrons": 2.239, "holes": 0.201}, "r2scan_gap_at_one_k_point_ev": 1.504, "largest_force_left_ev_angstrom": 0.637, "structure_from_learned_potential": {"lattice_angstrom": [[9.567, 5.524, 0.0], [-9.567, 5.524, 0.0], [0.0, 0.0, 50.123]], "sites_fractional": [["Ga", 0.9959, 0.5003, 0.5629], ["Ga", 0.1664, 0.8341, 0.5584], ["Ga", 0.9945, 0.9994, 0.5594], ["Ga", 0.1632, 0.3299, 0.5624], ["Ga", 0.3269, 0.6593, 0.5601], ["Ga", 0.3315, 0.1676, 0.5547], ["Ga", 0.4969, 0.5, 0.5587], ["Ga", 0.6635, 0.8333, 0.5584], ["Ga", 0.4956, 0.0039, 0.5626], ["Ga", 0.6666, 0.3355, 0.5575], ["Ga", 0.8266, 0.6629, 0.5629], ["Ga", 0.8274, 0.1685, 0.5567], ["N", 0.1641, 0.6652, 0.5475], ["N", 0.3332, 0.0021, 0.5464], ["N", 0.1641, 0.1661, 0.547], ["N", 0.3269, 0.4941, 0.5465], ["N", 0.4934, 0.8343, 0.5489], ["N", 0.4976, 0.334, 0.5462], ["N", 0.6632, 0.6667, 0.5471], ["N", 0.8293, 0.0004, 0.5457], ["N", 0.6591, 0.1637, 0.5459], ["N", 0.833, 0.5019, 0.5469], ["N", 0.9961, 0.8324, 0.5481], ["N", 0.9999, 0.3336, 0.5482], ["Ga", 0.166, 0.6654, 0.5084], ["Ga", 0.334, 0.9993, 0.5073], ["Ga", 0.1652, 0.1672, 0.5075], ["Ga", 0.3321, 0.499, 0.508], ["Ga", 0.4987, 0.8336, 0.5088], ["Ga", 0.5008, 0.3345, 0.507], ["Ga", 0.6673, 0.6668, 0.5081], ["Ga", 0.8329, 0.9999, 0.5072], ["Ga", 0.6649, 0.1656, 0.5074], ["Ga", 0.8348, 0.5015, 0.5084], ["Ga", 0.9986, 0.8324, 0.5086], ["Ga", 0.0012, 0.3348, 0.5086], ["N", 0.0, 0.5, 0.4952], ["N", 0.1667, 0.8333, 0.4952], ["N", 0.0, 0.0, 0.4952], ["N", 0.1667, 0.3333, 0.4952], ["N", 0.3333, 0.6667, 0.4952], ["N", 0.3333, 0.1667, 0.4952], ["N", 0.5, 0.5, 0.4952], ["N", 0.6667, 0.8333, 0.4952], ["N", 0.5, 0.0, 0.4952], ["N", 0.6667, 0.3333, 0.4952], ["N", 0.8333, 0.6667, 0.4952], ["N", 0.8333, 0.1667, 0.4952], ["Ga", 0.0, 0.5, 0.4561], ["Ga", 0.1667, 0.8333, 0.4561], ["Ga", 0.0, 0.0, 0.4561], ["Ga", 0.1667, 0.3333, 0.4561], ["Ga", 0.3333, 0.6667, 0.4561], ["Ga", 0.3333, 0.1667, 0.4561], ["Ga", 0.5, 0.5, 0.4561], ["Ga", 0.6667, 0.8333, 0.4561], ["Ga", 0.5, 0.0, 0.4561], ["Ga", 0.6667, 0.3333, 0.4561], ["Ga", 0.8333, 0.6667, 0.4561], ["Ga", 0.8333, 0.1667, 0.4561], ["N", 0.1667, 0.6667, 0.4434], ["N", 0.3333, 1.0, 0.4434], ["N", 0.1667, 0.1667, 0.4434], ["N", 0.3333, 0.5, 0.4434], ["N", 0.5, 0.8333, 0.4434], ["N", 0.5, 0.3333, 0.4434], ["N", 0.6667, 0.6667, 0.4434], ["N", 0.8333, 1.0, 0.4434], ["N", 0.6667, 0.1667, 0.4434], ["N", 0.8333, 0.5, 0.4434], ["N", 0.0, 0.8333, 0.4434], ["N", 1.0, 0.3333, 0.4434], ["Ga", 0.1667, 0.6667, 0.4043], ["Ga", 0.3333, 1.0, 0.4043], ["Ga", 0.1667, 0.1667, 0.4043], ["Ga", 0.3333, 0.5, 0.4043], ["Ga", 0.5, 0.8333, 0.4043], ["Ga", 0.5, 0.3333, 0.4043], ["Ga", 0.6667, 0.6667, 0.4043], ["Ga", 0.8333, 1.0, 0.4043], ["Ga", 0.6667, 0.1667, 0.4043], ["Ga", 0.8333, 0.5, 0.4043], ["Ga", 0.0, 0.8333, 0.4043], ["Ga", 1.0, 0.3333, 0.4043], ["N", 0.0, 0.5, 0.3916], ["N", 0.1667, 0.8333, 0.3916], ["N", 0.0, 0.0, 0.3916], ["N", 0.1667, 0.3333, 0.3916], ["N", 0.3333, 0.6667, 0.3916], ["N", 0.3333, 0.1667, 0.3916], ["N", 0.5, 0.5, 0.3916], ["N", 0.6667, 0.8333, 0.3916], ["N", 0.5, 0.0, 0.3916], ["N", 0.6667, 0.3333, 0.3916], ["N", 0.8333, 0.6667, 0.3916], ["N", 0.8333, 0.1667, 0.3916], ["Ga", 0.0, 0.5, 0.3525], ["Ga", 0.1667, 0.8333, 0.3525], ["Ga", 0.0, 0.0, 0.3525], ["Ga", 0.1667, 0.3333, 0.3525], ["Ga", 0.3333, 0.6667, 0.3525], ["Ga", 0.3333, 0.1667, 0.3525], ["Ga", 0.5, 0.5, 0.3525], ["Ga", 0.6667, 0.8333, 0.3525], ["Ga", 0.5, 0.0, 0.3525], ["Ga", 0.6667, 0.3333, 0.3525], ["Ga", 0.8333, 0.6667, 0.3525], ["Ga", 0.8333, 0.1667, 0.3525], ["N", 0.1667, 0.6667, 0.3397], ["N", 0.3333, 1.0, 0.3397], ["N", 0.1667, 0.1667, 0.3397], ["N", 0.3333, 0.5, 0.3397], ["N", 0.5, 0.8333, 0.3397], ["N", 0.5, 0.3333, 0.3397], ["N", 0.6667, 0.6667, 0.3397], ["N", 0.8333, 1.0, 0.3397], ["N", 0.6667, 0.1667, 0.3397], ["N", 0.8333, 0.5, 0.3397], ["N", 0.0, 0.8333, 0.3397], ["N", 1.0, 0.3333, 0.3397], ["H", 0.3333, 1.0, 0.3194], ["H", 0.1667, 0.1667, 0.3194], ["H", 0.3333, 0.5, 0.3194], ["H", 0.5, 0.8333, 0.3194], ["H", 0.6667, 0.6667, 0.3194], ["H", 0.6667, 0.1667, 0.3194], ["H", 0.8333, 0.5, 0.3194], ["H", 0.0, 0.8333, 0.3194], ["H", 1.0, 0.3333, 0.3194], ["Ga", 0.9953, 0.4946, 0.9983], ["Ga", 0.1646, 0.8306, 0.9984], ["Ga", 0.9916, 0.9939, 0.0067], ["Ga", 0.1645, 0.3326, 0.0072], ["Ga", 0.3343, 0.669, 0.0063], ["Ga", 0.3345, 0.1726, 0.9959], ["Ga", 0.5072, 0.4996, 0.9982], ["Ga", 0.6679, 0.8275, 0.998], ["Ga", 0.5077, 0.0013, 0.9952], ["Ga", 0.6606, 0.3303, 0.0008], ["Ga", 0.8301, 0.661, 0.0028], ["Ga", 0.8417, 0.1656, 0.9984], ["N", 0.1652, 0.6657, 0.0127], ["N", 0.3339, 0.0009, 0.0093], ["N", 0.1626, 0.1626, 0.0124], ["N", 0.3359, 0.4996, 0.0117], ["N", 0.5029, 0.8341, 0.0121], ["N", 0.494, 0.3304, 0.0138], ["N", 0.6654, 0.6631, 0.0144], ["N", 0.8282, 0.997, 0.0139], ["N", 0.672, 0.1652, 0.0113], ["N", 0.8301, 0.4947, 0.0138], ["N", 0.0003, 0.8313, 0.0133], ["N", 0.0006, 0.3353, 0.0142], ["Ga", 0.1645, 0.6664, 0.0521], ["Ga", 0.3347, 0.0008, 0.0497], ["Ga", 0.1685, 0.1655, 0.0529], ["Ga", 0.3364, 0.5008, 0.0529], ["Ga", 0.5031, 0.8366, 0.0516], ["Ga", 0.4996, 0.3331, 0.0517], ["Ga", 0.6662, 0.6664, 0.0522], ["Ga", 0.8306, 0.9997, 0.0526], ["Ga", 0.667, 0.1662, 0.0506], ["Ga", 0.8321, 0.4983, 0.0521], ["Ga", 0.0002, 0.8314, 0.0528], ["Ga", 0.9974, 0.3336, 0.0527], ["N", 0.0, 0.5, 0.0646], ["N", 0.1667, 0.8333, 0.0646], ["N", 0.0, 0.0, 0.0646], ["N", 0.1667, 0.3333, 0.0646], ["N", 0.3333, 0.6667, 0.0646], ["N", 0.3333, 0.1667, 0.0646], ["N", 0.5, 0.5, 0.0646], ["N", 0.6667, 0.8333, 0.0646], ["N", 0.5, 0.0, 0.0646], ["N", 0.6667, 0.3333, 0.0646], ["N", 0.8333, 0.6667, 0.0646], ["N", 0.8333, 0.1667, 0.0646], ["Ga", 0.0, 0.5, 0.1036], ["Ga", 0.1667, 0.8333, 0.1036], ["Ga", 0.0, 0.0, 0.1036], ["Ga", 0.1667, 0.3333, 0.1036], ["Ga", 0.3333, 0.6667, 0.1036], ["Ga", 0.3333, 0.1667, 0.1036], ["Ga", 0.5, 0.5, 0.1036], ["Ga", 0.6667, 0.8333, 0.1036], ["Ga", 0.5, 0.0, 0.1036], ["Ga", 0.6667, 0.3333, 0.1036], ["Ga", 0.8333, 0.6667, 0.1036], ["Ga", 0.8333, 0.1667, 0.1036], ["N", 0.1667, 0.6667, 0.1164], ["N", 0.3333, 1.0, 0.1164], ["N", 0.1667, 0.1667, 0.1164], ["N", 0.3333, 0.5, 0.1164], ["N", 0.5, 0.8333, 0.1164], ["N", 0.5, 0.3333, 0.1164], ["N", 0.6667, 0.6667, 0.1164], ["N", 0.8333, 1.0, 0.1164], ["N", 0.6667, 0.1667, 0.1164], ["N", 0.8333, 0.5, 0.1164], ["N", 0.0, 0.8333, 0.1164], ["N", 1.0, 0.3333, 0.1164], ["Ga", 0.1667, 0.6667, 0.1554], ["Ga", 0.3333, 1.0, 0.1554], ["Ga", 0.1667, 0.1667, 0.1554], ["Ga", 0.3333, 0.5, 0.1554], ["Ga", 0.5, 0.8333, 0.1554], ["Ga", 0.5, 0.3333, 0.1554], ["Ga", 0.6667, 0.6667, 0.1554], ["Ga", 0.8333, 1.0, 0.1554], ["Ga", 0.6667, 0.1667, 0.1554], ["Ga", 0.8333, 0.5, 0.1554], ["Ga", 0.0, 0.8333, 0.1554], ["Ga", 1.0, 0.3333, 0.1554], ["N", 0.0, 0.5, 0.1682], ["N", 0.1667, 0.8333, 0.1682], ["N", 0.0, 0.0, 0.1682], ["N", 0.1667, 0.3333, 0.1682], ["N", 0.3333, 0.6667, 0.1682], ["N", 0.3333, 0.1667, 0.1682], ["N", 0.5, 0.5, 0.1682], ["N", 0.6667, 0.8333, 0.1682], ["N", 0.5, 0.0, 0.1682], ["N", 0.6667, 0.3333, 0.1682], ["N", 0.8333, 0.6667, 0.1682], ["N", 0.8333, 0.1667, 0.1682], ["Ga", 0.0, 0.5, 0.2073], ["Ga", 0.1667, 0.8333, 0.2073], ["Ga", 0.0, 0.0, 0.2073], ["Ga", 0.1667, 0.3333, 0.2073], ["Ga", 0.3333, 0.6667, 0.2073], ["Ga", 0.3333, 0.1667, 0.2073], ["Ga", 0.5, 0.5, 0.2073], ["Ga", 0.6667, 0.8333, 0.2073], ["Ga", 0.5, 0.0, 0.2073], ["Ga", 0.6667, 0.3333, 0.2073], ["Ga", 0.8333, 0.6667, 0.2073], ["Ga", 0.8333, 0.1667, 0.2073], ["N", 0.1667, 0.6667, 0.22], ["N", 0.3333, 1.0, 0.22], ["N", 0.1667, 0.1667, 0.22], ["N", 0.3333, 0.5, 0.22], ["N", 0.5, 0.8333, 0.22], ["N", 0.5, 0.3333, 0.22], ["N", 0.6667, 0.6667, 0.22], ["N", 0.8333, 1.0, 0.22], ["N", 0.6667, 0.1667, 0.22], ["N", 0.8333, 0.5, 0.22], ["N", 0.0, 0.8333, 0.22], ["N", 1.0, 0.3333, 0.22], ["H", 0.3333, 1.0, 0.2404], ["H", 0.1667, 0.1667, 0.2404], ["H", 0.3333, 0.5, 0.2404], ["H", 0.5, 0.8333, 0.2404], ["H", 0.6667, 0.6667, 0.2404], ["H", 0.6667, 0.1667, 0.2404], ["H", 0.8333, 0.5, 0.2404], ["H", 0.0, 0.8333, 0.2404], ["H", 1.0, 0.3333, 0.2404], ["Sr", 0.9654, 0.5773, 0.6976], ["O", 0.2062, 0.8165, 0.6959], ["Sr", 0.9565, 0.8301, 0.8974], ["N", 0.0009, 0.2587, 0.8145], ["O", 0.0849, 0.1245, 0.6446], ["O", 0.8112, 0.0301, 0.6365], ["Sr", 0.4998, 0.8065, 0.628], ["Sr", 0.1578, 0.9552, 0.8011], ["O", 0.5665, 0.9132, 0.7581], ["O", 0.5215, 0.9924, 0.9595], ["O", 0.1199, 0.7964, 0.9621], ["N", 0.7076, 0.2509, 0.641], ["O", 0.4995, 0.3104, 0.7715], ["N", 0.9772, 0.4976, 0.9622], ["O", 0.4178, 0.1305, 0.811], ["Si", 0.1077, 0.3604, 0.8413], ["O", 0.5602, 0.5919, 0.7878], ["O", 0.7949, 0.6428, 0.8128], ["Sr", 0.5866, 0.1973, 0.6821], ["O", 0.948, 0.2045, 0.6766], ["O", 0.3907, 0.8781, 0.8511], ["Si", 0.2581, 0.7841, 0.6672], ["O", 0.6377, 0.1089, 0.7215], ["O", 0.3842, 0.5271, 0.6396], ["O", 0.0491, 0.2867, 0.8706], ["O", 0.6929, 0.7916, 0.8773], ["O", 0.0887, 0.0386, 0.7253], ["Si", 0.8177, 0.7573, 0.6851], ["Sr", 0.2922, 0.2446, 0.7435], ["Sr", 0.4347, 0.6794, 0.8489], ["O", 0.305, 0.6153, 0.7408], ["Si", 0.4988, 0.1726, 0.7824], ["Sr", 0.7642, 0.4412, 0.7603], ["O", 0.3371, 0.6204, 0.5961], ["Sr", 0.5431, 0.1172, 0.8544], ["Si", 0.1648, 0.5255, 0.7582], ["O", 0.7552, 0.2375, 0.8329], ["N", 0.9844, 0.0457, 0.5957], ["Sr", 0.6322, 0.8938, 0.9209], ["O", 0.1657, 0.1743, 0.789], ["O", 0.2058, 0.8576, 0.8913], ["O", 0.8109, 0.6496, 0.5983], ["Si", 0.065, 0.5896, 0.8112], ["Sr", 0.0125, 0.696, 0.6225], ["O", 0.413, 0.0473, 0.7578], ["N", 0.4862, 0.0346, 0.6021], ["O", 0.8662, 0.613, 0.8647], ["O", 0.929, 0.1511, 0.7656], ["O", 0.7086, 0.4437, 0.7129], ["O", 0.5232, 0.3764, 0.6747], ["O", 0.5609, 0.5414, 0.8393], ["Si", 0.0608, 0.2353, 0.7841], ["O", 0.2708, 0.4284, 0.8397], ["O", 0.2056, 0.8572, 0.5944], ["N", 0.1926, 0.3233, 0.6018], ["O", 0.9127, 0.457, 0.7981], ["Sr", 0.3941, 0.366, 0.8086], ["N", 0.0468, 0.4773, 0.8382], ["Si", 0.9257, 0.0686, 0.6608], ["Sr", 0.9754, 0.3555, 0.6337], ["Sr", 0.7785, 0.2732, 0.9395], ["Sr", 0.0653, 0.5887, 0.8842], ["O", 0.4029, 0.7825, 0.6715], ["O", 0.8464, 0.0394, 0.8565], ["Sr", 0.376, 0.5611, 0.6857], ["N", 0.6948, 0.8095, 0.9629], ["O", 0.7222, 0.6835, 0.9206], ["Si", 0.9003, 0.3404, 0.8203], ["Sr", 0.6416, 0.4806, 0.6297], ["Sr", 0.8555, 0.0741, 0.7208], ["O", 0.0312, 0.5124, 0.7425], ["O", 0.613, 0.3047, 0.9651], ["N", 0.8784, 0.9295, 0.6794], ["N", 0.0622, 0.7268, 0.8235], ["O", 0.4765, 0.4805, 0.5953], ["N", 0.3284, 0.2152, 0.9596], ["N", 0.6806, 0.8135, 0.8234], ["O", 0.8401, 0.6582, 0.965], ["N", 0.6542, 0.1811, 0.7765], ["O", 0.1687, 0.3853, 0.7684], ["Si", 0.9235, 0.1363, 0.8831], ["O", 0.8195, 0.1625, 0.9014], ["Si", 0.9812, 0.6433, 0.9517], ["Sr", 0.1022, 0.2166, 0.9394], ["O", 0.2642, 0.1092, 0.6088], ["Si", 0.7796, 0.8714, 0.8509], ["Si", 0.3469, 0.8536, 0.8827], ["O", 0.5232, 0.3282, 0.9178], ["Si", 0.1379, 0.1528, 0.6127], ["N", 0.5453, 0.5077, 0.9612], ["Si", 0.9116, 0.6999, 0.837], ["Si", 0.5794, 0.0616, 0.7511], ["Si", 0.8239, 0.0187, 0.6046], ["Si", 0.6924, 0.6651, 0.9518], ["O", 0.7874, 0.1456, 0.5948], ["O", 0.872, 0.683, 0.6632], ["O", 0.9306, 0.7711, 0.7113], ["O", 0.4795, 0.9829, 0.8985], ["Sr", 0.7412, 0.0255, 0.7966], ["O", 0.0646, 0.8414, 0.7585], ["O", 0.924, 0.8538, 0.8464], ["Sr", 0.2591, 0.8126, 0.7413], ["N", 0.2792, 0.9183, 0.6456], ["Sr", 0.573, 0.6978, 0.7456], ["Sr", 0.3419, 0.0022, 0.9349], ["Sr", 0.6342, 0.5287, 0.8853], ["Si", 0.3143, 0.983, 0.6142], ["Si", 0.5909, 0.4796, 0.7005], ["O", 0.6917, 0.8717, 0.5952], ["O", 0.9994, 0.5017, 0.5984], ["Si", 0.6493, 0.6507, 0.8148], ["O", 0.9988, 0.0717, 0.9016], ["N", 0.6491, 0.6542, 0.6941], ["Si", 0.6456, 0.1887, 0.6115], ["O", 0.1795, 0.6167, 0.7873], ["O", 0.9606, 0.6402, 0.9203], ["O", 0.9089, 0.1803, 0.9648], ["O", 0.65, 0.3132, 0.5934], ["O", 0.1296, 0.6244, 0.6591], ["Si", 0.977, 0.8814, 0.7377], ["Sr", 0.131, 0.9764, 0.68], ["Si", 0.3433, 0.4844, 0.609], ["O", 0.8321, 0.8681, 0.7475], ["O", 0.3268, 0.7002, 0.8902], ["O", 0.4586, 0.4458, 0.7208], ["Si", 0.4985, 0.3402, 0.9494]]}, "structure_after_r2scan": {"lattice_angstrom": [[9.567, 5.524, 0.0], [-9.567, 5.524, 0.0], [0.0, 0.0, 50.123]], "sites_fractional": [["Ga", 0.9983, 0.5028, 0.563], ["Ga", 0.1699, 0.8355, 0.5584], ["Ga", 0.9974, 0.0014, 0.559], ["Ga", 0.1667, 0.3324, 0.5621], ["Ga", 0.3293, 0.6605, 0.5599], ["Ga", 0.332, 0.1672, 0.5572], ["Ga", 0.4993, 0.5011, 0.5591], ["Ga", 0.6666, 0.835, 0.5588], ["Ga", 0.499, 0.0062, 0.5623], ["Ga", 0.6688, 0.3362, 0.5575], ["Ga", 0.8304, 0.6648, 0.5631], ["Ga", 0.8301, 0.1698, 0.5567], ["N", 0.1667, 0.6666, 0.5473], ["N", 0.3359, 0.0044, 0.5464], ["N", 0.1672, 0.1681, 0.5469], ["N", 0.3301, 0.4959, 0.5464], ["N", 0.4965, 0.8355, 0.5489], ["N", 0.4983, 0.3337, 0.5469], ["N", 0.6657, 0.6682, 0.5473], ["N", 0.8314, 0.0018, 0.5456], ["N", 0.6624, 0.1653, 0.5458], ["N", 0.8349, 0.503, 0.5469], ["N", 0.9996, 0.8342, 0.5481], ["N", 0.002, 0.3354, 0.5483], ["Ga", 0.1662, 0.6656, 0.5085], ["Ga", 0.3343, 0.0004, 0.5076], ["Ga", 0.1664, 0.1676, 0.5078], ["Ga", 0.3325, 0.4991, 0.508], ["Ga", 0.4991, 0.8339, 0.5089], ["Ga", 0.5, 0.3338, 0.5076], ["Ga", 0.6675, 0.6669, 0.5084], ["Ga", 0.833, 0.0001, 0.5072], ["Ga", 0.6653, 0.1658, 0.5074], ["Ga", 0.835, 0.5017, 0.5085], ["Ga", 0.999, 0.8325, 0.5087], ["Ga", 0.0016, 0.3351, 0.5088], ["N", 0.0, 0.5, 0.4952], ["N", 0.1667, 0.8333, 0.4952], ["N", 0.0, 0.0, 0.4952], ["N", 0.1667, 0.3333, 0.4952], ["N", 0.3333, 0.6667, 0.4952], ["N", 0.3333, 0.1667, 0.4952], ["N", 0.5, 0.5, 0.4952], ["N", 0.6667, 0.8333, 0.4952], ["N", 0.5, 0.0, 0.4952], ["N", 0.6667, 0.3333, 0.4952], ["N", 0.8333, 0.6667, 0.4952], ["N", 0.8333, 0.1667, 0.4952], ["Ga", 0.0, 0.5, 0.4561], ["Ga", 0.1667, 0.8333, 0.4561], ["Ga", 0.0, 0.0, 0.4561], ["Ga", 0.1667, 0.3333, 0.4561], ["Ga", 0.3333, 0.6667, 0.4561], ["Ga", 0.3333, 0.1667, 0.4561], ["Ga", 0.5, 0.5, 0.4561], ["Ga", 0.6667, 0.8333, 0.4561], ["Ga", 0.5, 0.0, 0.4561], ["Ga", 0.6667, 0.3333, 0.4561], ["Ga", 0.8333, 0.6667, 0.4561], ["Ga", 0.8333, 0.1667, 0.4561], ["N", 0.1667, 0.6667, 0.4434], ["N", 0.3333, 1.0, 0.4434], ["N", 0.1667, 0.1667, 0.4434], ["N", 0.3333, 0.5, 0.4434], ["N", 0.5, 0.8333, 0.4434], ["N", 0.5, 0.3333, 0.4434], ["N", 0.6667, 0.6667, 0.4434], ["N", 0.8333, 1.0, 0.4434], ["N", 0.6667, 0.1667, 0.4434], ["N", 0.8333, 0.5, 0.4434], ["N", 0.0, 0.8333, 0.4434], ["N", 1.0, 0.3333, 0.4434], ["Ga", 0.1667, 0.6667, 0.4043], ["Ga", 0.3333, 1.0, 0.4043], ["Ga", 0.1667, 0.1667, 0.4043], ["Ga", 0.3333, 0.5, 0.4043], ["Ga", 0.5, 0.8333, 0.4043], ["Ga", 0.5, 0.3333, 0.4043], ["Ga", 0.6667, 0.6667, 0.4043], ["Ga", 0.8333, 1.0, 0.4043], ["Ga", 0.6667, 0.1667, 0.4043], ["Ga", 0.8333, 0.5, 0.4043], ["Ga", 0.0, 0.8333, 0.4043], ["Ga", 1.0, 0.3333, 0.4043], ["N", 0.0, 0.5, 0.3916], ["N", 0.1667, 0.8333, 0.3916], ["N", 0.0, 0.0, 0.3916], ["N", 0.1667, 0.3333, 0.3916], ["N", 0.3333, 0.6667, 0.3916], ["N", 0.3333, 0.1667, 0.3916], ["N", 0.5, 0.5, 0.3916], ["N", 0.6667, 0.8333, 0.3916], ["N", 0.5, 0.0, 0.3916], ["N", 0.6667, 0.3333, 0.3916], ["N", 0.8333, 0.6667, 0.3916], ["N", 0.8333, 0.1667, 0.3916], ["Ga", 0.0, 0.5, 0.3525], ["Ga", 0.1667, 0.8333, 0.3525], ["Ga", 0.0, 0.0, 0.3525], ["Ga", 0.1667, 0.3333, 0.3525], ["Ga", 0.3333, 0.6667, 0.3525], ["Ga", 0.3333, 0.1667, 0.3525], ["Ga", 0.5, 0.5, 0.3525], ["Ga", 0.6667, 0.8333, 0.3525], ["Ga", 0.5, 0.0, 0.3525], ["Ga", 0.6667, 0.3333, 0.3525], ["Ga", 0.8333, 0.6667, 0.3525], ["Ga", 0.8333, 0.1667, 0.3525], ["N", 0.1667, 0.6667, 0.3397], ["N", 0.3333, 1.0, 0.3397], ["N", 0.1667, 0.1667, 0.3397], ["N", 0.3333, 0.5, 0.3397], ["N", 0.5, 0.8333, 0.3397], ["N", 0.5, 0.3333, 0.3397], ["N", 0.6667, 0.6667, 0.3397], ["N", 0.8333, 1.0, 0.3397], ["N", 0.6667, 0.1667, 0.3397], ["N", 0.8333, 0.5, 0.3397], ["N", 0.0, 0.8333, 0.3397], ["N", 1.0, 0.3333, 0.3397], ["H", 0.3333, 1.0, 0.3194], ["H", 0.1667, 0.1667, 0.3194], ["H", 0.3333, 0.5, 0.3194], ["H", 0.5, 0.8333, 0.3194], ["H", 0.6667, 0.6667, 0.3194], ["H", 0.6667, 0.1667, 0.3194], ["H", 0.8333, 0.5, 0.3194], ["H", 0.0, 0.8333, 0.3194], ["H", 1.0, 0.3333, 0.3194], ["Ga", 0.9934, 0.4964, 0.9987], ["Ga", 0.1632, 0.8307, 0.9975], ["Ga", 0.9912, 0.9961, 0.0045], ["Ga", 0.1391, 0.3156, 0.0002], ["Ga", 0.3298, 0.6641, 0.0055], ["Ga", 0.3333, 0.1726, 0.9958], ["Ga", 0.501, 0.4974, 0.998], ["Ga", 0.6667, 0.8276, 0.9972], ["Ga", 0.5082, 0.0022, 0.9944], ["Ga", 0.6613, 0.3319, 0.0012], ["Ga", 0.8279, 0.6618, 0.0022], ["Ga", 0.848, 0.169, 0.0007], ["N", 0.1639, 0.667, 0.0126], ["N", 0.3339, 0.0002, 0.0089], ["N", 0.1622, 0.1617, 0.0123], ["N", 0.3231, 0.4896, 0.0097], ["N", 0.4998, 0.8319, 0.0113], ["N", 0.494, 0.3306, 0.0137], ["N", 0.662, 0.6622, 0.014], ["N", 0.8267, 0.9957, 0.0139], ["N", 0.6732, 0.1659, 0.011], ["N", 0.8289, 0.4974, 0.014], ["N", 0.9985, 0.8321, 0.0126], ["N", 0.9963, 0.3398, 0.0156], ["Ga", 0.1645, 0.6666, 0.0518], ["Ga", 0.3344, 0.0007, 0.0493], ["Ga", 0.1681, 0.1668, 0.0518], ["Ga", 0.3327, 0.497, 0.0512], ["Ga", 0.5023, 0.8359, 0.051], ["Ga", 0.4992, 0.3331, 0.0516], ["Ga", 0.6658, 0.6661, 0.0518], ["Ga", 0.8311, 0.9992, 0.0524], ["Ga", 0.6675, 0.1664, 0.0506], ["Ga", 0.8324, 0.4989, 0.052], ["Ga", 0.0002, 0.8324, 0.0521], ["Ga", 0.9996, 0.3348, 0.053], ["N", 0.0, 0.5, 0.0646], ["N", 0.1667, 0.8333, 0.0646], ["N", 0.0, 0.0, 0.0646], ["N", 0.1667, 0.3333, 0.0646], ["N", 0.3333, 0.6667, 0.0646], ["N", 0.3333, 0.1667, 0.0646], ["N", 0.5, 0.5, 0.0646], ["N", 0.6667, 0.8333, 0.0646], ["N", 0.5, 0.0, 0.0646], ["N", 0.6667, 0.3333, 0.0646], ["N", 0.8333, 0.6667, 0.0646], ["N", 0.8333, 0.1667, 0.0646], ["Ga", 0.0, 0.5, 0.1036], ["Ga", 0.1667, 0.8333, 0.1036], ["Ga", 0.0, 0.0, 0.1036], ["Ga", 0.1667, 0.3333, 0.1036], ["Ga", 0.3333, 0.6667, 0.1036], ["Ga", 0.3333, 0.1667, 0.1036], ["Ga", 0.5, 0.5, 0.1036], ["Ga", 0.6667, 0.8333, 0.1036], ["Ga", 0.5, 0.0, 0.1036], ["Ga", 0.6667, 0.3333, 0.1036], ["Ga", 0.8333, 0.6667, 0.1036], ["Ga", 0.8333, 0.1667, 0.1036], ["N", 0.1667, 0.6667, 0.1164], ["N", 0.3333, 1.0, 0.1164], ["N", 0.1667, 0.1667, 0.1164], ["N", 0.3333, 0.5, 0.1164], ["N", 0.5, 0.8333, 0.1164], ["N", 0.5, 0.3333, 0.1164], ["N", 0.6667, 0.6667, 0.1164], ["N", 0.8333, 1.0, 0.1164], ["N", 0.6667, 0.1667, 0.1164], ["N", 0.8333, 0.5, 0.1164], ["N", 0.0, 0.8333, 0.1164], ["N", 1.0, 0.3333, 0.1164], ["Ga", 0.1667, 0.6667, 0.1554], ["Ga", 0.3333, 1.0, 0.1554], ["Ga", 0.1667, 0.1667, 0.1554], ["Ga", 0.3333, 0.5, 0.1554], ["Ga", 0.5, 0.8333, 0.1554], ["Ga", 0.5, 0.3333, 0.1554], ["Ga", 0.6667, 0.6667, 0.1554], ["Ga", 0.8333, 1.0, 0.1554], ["Ga", 0.6667, 0.1667, 0.1554], ["Ga", 0.8333, 0.5, 0.1554], ["Ga", 0.0, 0.8333, 0.1554], ["Ga", 1.0, 0.3333, 0.1554], ["N", 0.0, 0.5, 0.1682], ["N", 0.1667, 0.8333, 0.1682], ["N", 0.0, 0.0, 0.1682], ["N", 0.1667, 0.3333, 0.1682], ["N", 0.3333, 0.6667, 0.1682], ["N", 0.3333, 0.1667, 0.1682], ["N", 0.5, 0.5, 0.1682], ["N", 0.6667, 0.8333, 0.1682], ["N", 0.5, 0.0, 0.1682], ["N", 0.6667, 0.3333, 0.1682], ["N", 0.8333, 0.6667, 0.1682], ["N", 0.8333, 0.1667, 0.1682], ["Ga", 0.0, 0.5, 0.2073], ["Ga", 0.1667, 0.8333, 0.2073], ["Ga", 0.0, 0.0, 0.2073], ["Ga", 0.1667, 0.3333, 0.2073], ["Ga", 0.3333, 0.6667, 0.2073], ["Ga", 0.3333, 0.1667, 0.2073], ["Ga", 0.5, 0.5, 0.2073], ["Ga", 0.6667, 0.8333, 0.2073], ["Ga", 0.5, 0.0, 0.2073], ["Ga", 0.6667, 0.3333, 0.2073], ["Ga", 0.8333, 0.6667, 0.2073], ["Ga", 0.8333, 0.1667, 0.2073], ["N", 0.1667, 0.6667, 0.22], ["N", 0.3333, 1.0, 0.22], ["N", 0.1667, 0.1667, 0.22], ["N", 0.3333, 0.5, 0.22], ["N", 0.5, 0.8333, 0.22], ["N", 0.5, 0.3333, 0.22], ["N", 0.6667, 0.6667, 0.22], ["N", 0.8333, 1.0, 0.22], ["N", 0.6667, 0.1667, 0.22], ["N", 0.8333, 0.5, 0.22], ["N", 0.0, 0.8333, 0.22], ["N", 1.0, 0.3333, 0.22], ["H", 0.3333, 1.0, 0.2404], ["H", 0.1667, 0.1667, 0.2404], ["H", 0.3333, 0.5, 0.2404], ["H", 0.5, 0.8333, 0.2404], ["H", 0.6667, 0.6667, 0.2404], ["H", 0.6667, 0.1667, 0.2404], ["H", 0.8333, 0.5, 0.2404], ["H", 0.0, 0.8333, 0.2404], ["H", 1.0, 0.3333, 0.2404], ["Sr", 0.9954, 0.6076, 0.6993], ["O", 0.2322, 0.84, 0.6965], ["Sr", 0.9705, 0.8392, 0.8983], ["N", 0.0109, 0.27, 0.8152], ["O", 0.0992, 0.127, 0.6435], ["O", 0.8246, 0.0352, 0.6367], ["Sr", 0.4992, 0.8116, 0.6268], ["Sr", 0.1755, 0.9799, 0.8057], ["O", 0.601, 0.9262, 0.751], ["O", 0.5378, 0.0085, 0.9587], ["O", 0.1165, 0.7919, 0.9614], ["N", 0.7188, 0.2542, 0.641], ["O", 0.5467, 0.3251, 0.7738], ["N", 0.9762, 0.493, 0.9622], ["O", 0.4338, 0.1309, 0.8106], ["Si", 0.1236, 0.369, 0.8418], ["O", 0.5605, 0.6101, 0.7918], ["O", 0.8036, 0.6599, 0.8137], ["Sr", 0.625, 0.2262, 0.6845], ["O", 0.9714, 0.2214, 0.6747], ["O", 0.3854, 0.8699, 0.8483], ["Si", 0.2764, 0.8031, 0.6675], ["O", 0.7033, 0.1744, 0.7272], ["O", 0.3835, 0.531, 0.6401], ["O", 0.0529, 0.3114, 0.8716], ["O", 0.7513, 0.821, 0.8795], ["O", 0.1148, 0.0685, 0.7256], ["Si", 0.8428, 0.7789, 0.6873], ["Sr", 0.3263, 0.2584, 0.7466], ["Sr", 0.4183, 0.6682, 0.8445], ["O", 0.3346, 0.6345, 0.7391], ["Si", 0.5292, 0.1786, 0.784], ["Sr", 0.802, 0.4053, 0.756], ["O", 0.3407, 0.6227, 0.5958], ["Sr", 0.5923, 0.0925, 0.8455], ["Si", 0.1978, 0.5483, 0.7576], ["O", 0.7942, 0.3109, 0.8392], ["N", 0.99, 0.0501, 0.5951], ["Sr", 0.6362, 0.8798, 0.9174], ["O", 0.1895, 0.1989, 0.7901], ["O", 0.2276, 0.8637, 0.892], ["O", 0.8203, 0.6574, 0.5984], ["Si", 0.0943, 0.6133, 0.8092], ["Sr", 0.0227, 0.7085, 0.6238], ["O", 0.4564, 0.0726, 0.7555], ["N", 0.4945, 0.0401, 0.6014], ["O", 0.8961, 0.6426, 0.864], ["O", 0.9695, 0.197, 0.7637], ["O", 0.7373, 0.4625, 0.7122], ["O", 0.5541, 0.397, 0.6742], ["O", 0.5754, 0.5589, 0.8423], ["Si", 0.0904, 0.2673, 0.7853], ["O", 0.2807, 0.4071, 0.841], ["O", 0.2143, 0.8603, 0.5942], ["N", 0.1982, 0.3279, 0.6013], ["O", 0.9447, 0.4755, 0.7964], ["Sr", 0.4287, 0.3693, 0.8123], ["N", 0.0946, 0.5085, 0.8358], ["Si", 0.9432, 0.0797, 0.6604], ["Sr", 0.9918, 0.3724, 0.6347], ["Sr", 0.7804, 0.2728, 0.939], ["Sr", 0.0821, 0.6001, 0.8835], ["O", 0.4218, 0.8015, 0.6707], ["O", 0.862, 0.0627, 0.8568], ["Sr", 0.3996, 0.583, 0.6872], ["N", 0.7043, 0.8148, 0.9623], ["O", 0.717, 0.6767, 0.9203], ["Si", 0.9272, 0.3689, 0.8211], ["Sr", 0.6504, 0.4803, 0.6288], ["Sr", 0.8948, 0.1047, 0.7202], ["O", 0.0609, 0.5217, 0.741], ["O", 0.6243, 0.3145, 0.9653], ["N", 0.9008, 0.9493, 0.6808], ["N", 0.0757, 0.7422, 0.8204], ["O", 0.4821, 0.4858, 0.5958], ["N", 0.3372, 0.2167, 0.9593], ["N", 0.6936, 0.8325, 0.8261], ["O", 0.8384, 0.6541, 0.9644], ["N", 0.6733, 0.1606, 0.7829], ["O", 0.2074, 0.4194, 0.7717], ["Si", 0.9474, 0.151, 0.8838], ["O", 0.8478, 0.1589, 0.9063], ["Si", 0.9796, 0.6383, 0.9511], ["Sr", 0.1389, 0.2371, 0.9357], ["O", 0.2723, 0.1154, 0.6051], ["Si", 0.8086, 0.8957, 0.8514], ["Si", 0.3663, 0.862, 0.8807], ["O", 0.533, 0.3261, 0.9185], ["Si", 0.1449, 0.1578, 0.6116], ["N", 0.5445, 0.5096, 0.9611], ["Si", 0.932, 0.7213, 0.8355], ["Si", 0.6165, 0.0779, 0.7524], ["Si", 0.8307, 0.0228, 0.6049], ["Si", 0.6937, 0.6652, 0.9516], ["O", 0.7914, 0.1479, 0.5949], ["O", 0.9033, 0.7096, 0.6657], ["O", 0.9553, 0.7987, 0.7141], ["O", 0.5074, 0.9961, 0.8934], ["Sr", 0.7907, 0.0044, 0.7888], ["O", 0.1092, 0.8844, 0.7596], ["O", 0.9533, 0.8829, 0.843], ["Sr", 0.2894, 0.8361, 0.743], ["N", 0.2883, 0.9302, 0.645], ["Sr", 0.5952, 0.6982, 0.7466], ["Sr", 0.3741, 0.0306, 0.9302], ["Sr", 0.6607, 0.5247, 0.8848], ["Si", 0.3237, 0.9889, 0.6135], ["Si", 0.6173, 0.4973, 0.7006], ["O", 0.6974, 0.8762, 0.5954], ["O", 0.0064, 0.5111, 0.5985], ["Si", 0.66, 0.6679, 0.8177], ["O", 0.0424, 0.0938, 0.8975], ["N", 0.6738, 0.6723, 0.6957], ["Si", 0.6566, 0.1917, 0.6115], ["O", 0.2091, 0.6509, 0.7844], ["O", 0.9584, 0.6324, 0.9195], ["O", 0.9814, 0.2026, 0.9719], ["O", 0.661, 0.3169, 0.5934], ["O", 0.1477, 0.6433, 0.6598], ["Si", 0.0111, 0.9138, 0.7398], ["Sr", 0.1551, 0.9986, 0.6811], ["Si", 0.3476, 0.4885, 0.6095], ["O", 0.869, 0.9022, 0.7518], ["O", 0.3559, 0.7129, 0.8893], ["O", 0.482, 0.4544, 0.7207], ["Si", 0.5064, 0.3444, 0.9498]]}, "definitions": "The barrier for holes is the channel's valence edge less the insulator's, and that for electrons is the insulator's conduction edge less the channel's. By our own rule, the glass's valence edge passes over one filled level for every 20 anions, which in oxides usually puts it 0.2 to 0.7 eV under the highest, and with nitrogen can put it further. Its conduction edge passes over up to as many empty levels that are spread over fewer than ten atoms.", "notes_on_the_results": {"known_limit": "Against 12 measured cases on GaN and SiC, ten of this method's conduction edges were within about 0.8 eV, as often high as low. MgO's was about 3 eV too low, and that of an oxide of Al and Ti 1.5 eV too high. So a change in the barrier for electrons between insulators was no better than predicting none. "}, "run_times": ["r²SCAN and HSE06 on the channel's crystal (4 atoms): 11 s on 16 vCPUs (Intel Xeon).", "melt, quench and vibrations of the glass with PET-MAD, 6 runs (109 atoms): 3,058 to 3,167 s each on 4 vCPUs (AMD EPYC).", "r²SCAN relaxation of the glass in the DFT code, 6 runs (109 atoms): 121 to 418 s each on 16 vCPUs (AMD EPYC, Intel Xeon).", "levels of the glass in the DFT code, once with HSE06 and twice with dielectric-dependent PBE0, 6 runs (109 atoms): 290 to 366 s each on 16 vCPUs (Intel Xeon).", "melt and quench of the insulator on the channel with PET-MAD, 10 runs (294 atoms): 834 to 1,782 s each on 16 vCPUs (AMD EPYC, Intel Xeon).", "r²SCAN relaxation of the stack in the DFT code, 10 runs (384 atoms): 383 to 1,456 s each on 16 vCPUs (Intel Xeon)."]}